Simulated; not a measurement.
{"formula": "VMo4Si3", "space_group": "I4/mcm", "property": "optical response and colour of a metal", "method": {"name": "r²SCAN", "program": "dft", "known_error": "In our tests on 21 metals, its reflectance near 633 nm missed the measured one by 4 percentage points in the median, but by 19 to 28 in copper, TiN and AuAl₂, and in an earlier test by 38 in VN."}, "notes": ["The spectrum is that of independent particles, without local fields or spin–orbit coupling. The free electrons' damping isn't calculated, but taken as 0.1 eV. The transitions between bands are smeared by 0.1 eV, and their lifetimes, which would smooth peaks and dips, are left out.", "A reflectance is a flat surface's at normal incidence, and the colour is that of its mirror reflection in daylight. They and ε are means over polarisations. The film is free-standing and has that mean ε, and the sunlight is AM1.5G. The sphere is far smaller than the wavelength, and a value for a range is a mean over photon energy.", "The lowest plasmon is taken as the first energy at which ε₁ rises through zero with an ε₂ under 2, or under 5 if that zero is sharp. The strongest peak of energy loss can lie far higher. Over 8 eV ε₁ often grazes zero, so the plasmon can be many eV wide, and another zero could have counted. Its energy hasn't been tested against measurement."], "structure": {"cell": {"a": 9.611, "c": 4.809}, "sites": [["V", "4b", 0, 0.5, 0.25], ["Mo", "16k", 0.0784, 0.2257, 0], ["Si", "4a", 0, 0, 0.25], ["Si", "8h", 0.1625, 0.6625, 0]], "relaxed_in": "r²SCAN", "starting_structure": "a calculated one from the Materials Project"}, "values": {"unscreened_plasma_energy_of_free_electrons_eV": 3.08, "least_unscreened_plasma_energy_over_polarisations_eV": 2.99, "polarisation_of_plasmon_and_onset": "none, as they are those of the mean ε", "lowest_plasmon_eV": 22.1, "interband_onset_eV": null, "reflectance_percent": {"450 nm": 54, "550 nm": 53, "633 nm": 57, "650 nm": 57}, "permittivity_at_633_nm": {"ε1": 0.63, "ε2": 25}, "interband_ε2": {"0.5 eV": 103, "0.75 eV": 83, "1 eV": 50, "1.25 eV": 44, "1.5 eV": 35, "2 eV": 24, "3 eV": 21, "5 eV": 11}, "colour_CIELAB": {"L*": 78, "a*": 2, "b*": 0, "C*": 2}, "sunlight_absorbed_by_an_opaque_piece_percent": 39, "daylight_through_a_10_nm_film_percent": 20, "width_of_hyperbolic_range_eV": 0.0, "absorption_of_a_small_sphere_in_water_um2_per_um3": {"400 to 700 nm": 11, "700 to 1350 nm": 3.9}, "mean_interband_ε2_from_800_to_2500_nm": 60}, "ground_state": {"method": "r²SCAN", "program": "dft", "energy_above_hull_meV_per_atom": 0, "magnetic_order": "none"}, "notes_on_the_results": {"notes": ["The free electrons' plasma energy is 3.08 eV (3.0 across c and 3.2 along c). The mean ε₁ first rises through zero at 0.30 eV, but with an ε₂ of 146 that is too damped to count as a plasmon. The lowest zero that is sharp, or has little loss, is the plasmon at 22.10 eV.", "The mean ε₂ of the transitions between bands is already over 1 at 0.3 eV, the lowest energy that is looked at, so no onset is given. A clear window, in which it stays under 1 just above the plasmon, is looked for only where the plasmon lies under 5 eV.", "At 633 nm, by axis, ε is 2.3 + 24i across c and −2.8 + 26i along c. Depending on the polarisation, it reflects 55% across c and 60% along c, a contrast of 5 points.", "The absorption of a small sphere of it in water has no strong, clear peak between 0.5 and 5 eV, but rises to 45 μm² per μm³ by 5 eV. The sphere's plasmon needs ε₁ near −3.5 and a small ε₂.", "From 4.90 eV to 6.10 eV, ε₁ is negative for one polarisation and positive for another, and that is the widest of several such stretches. But to count as hyperbolic it has to be larger in size than ε₂ in both, and no such range is 0.05 eV wide. Within that stretch it comes nearest at 5.54 eV, where ε is −1.9 + 8.6i across c and 2.0 + 9.3i along c."]}, "run_times": {"this_property": ["r²SCAN single point with independent-particle optics (16 atoms, 320 k-points, 80-point k-mesh for the optics, 202 bands, k·p interpolation between the k-points): 94 s on 4 vCPUs (Intel Xeon 6975P-C)."]}}